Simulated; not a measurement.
{"formula": "Be2TeSe", "space_group": "P-4m2", "property": "relaxed structure and formation energy", "method": {"name": "r²SCAN", "program": "dft", "known_error": "On compounds other than oxides and halides in our tests, it missed measured formation enthalpies by 0.06 eV per atom and volumes by 1.6% on average. Its competing phases and elements may have used any of our builds. Put on one zero, their energies agreed within 0.13 meV per atom in nine of ten, but about one magnetic run in fifty ended in another state."}, "notes": ["A learned potential took the relaxation's first steps, and DFT finished it. No distortion of lower symmetry was looked for, except any that an order of spins or orbitals brings, so the crystal may be unstable against one.", "The values with spin–orbit coupling rest on a further run, with no atom moved. All the others leave it out.", "The hull is built from a list of measured and predicted phases of these elements, in the same method. Most of those were relaxed by a learned potential and then loosely by DFT, which in a few left the potential's cell as it was.", "The formation energy is relative to hcp Be, trigonal Te and trigonal Se.", "Our list of phases has no other structure of this formula, so none was compared.", "The gap in r²SCAN is typically 20 to 30% too narrow, by our tests.", "With spin–orbit coupling a gap in r²SCAN is usually too narrow, so it needn't be nearer the real one than the gap without."], "values": {"formation_energy_eV_per_atom": -0.66, "energy_above_hull_meV_per_atom": 42, "cohesive_energy_eV_per_atom": 3.76, "band_gap_eV": 2.29, "gap_is_direct": true, "least_direct_gap_eV": 2.29, "density_g_per_cm3": 4.69, "volume_Å3_per_atom": 19.87, "magnetic_order": "none", "formation_energy_with_spin_orbit_eV_per_atom": -0.653, "band_gap_with_spin_orbit_eV": 2.04, "least_direct_gap_with_spin_orbit_eV": 2.04, "dimensions_of_bonding": 3, "is_polar": false, "nearest_neighbours_Å": {"Be–Se": 2.28, "Be–Te": 2.41}, "neighbours": {"Be": "2 Se at 2.28 Å and 2 Te at 2.41 Å [BeSe₂Te₂ tetrahedron, angles 105 to 114°]", "Te": "4 Be at 2.41 Å", "Se": "4 Be at 2.28 Å"}, "shortest_distances_of_other_pairs_Å": {"Be–Be": 3.68}, "lowest_mixture_of_other_formulas": [{"formula": "BeSe", "space_group": "F-43m", "share_of_atoms": 0.5, "formation_energy_eV_per_atom": -0.939, "structure_is_from": "the Materials Project"}, {"formula": "BeTe", "space_group": "F-43m", "share_of_atoms": 0.5, "formation_energy_eV_per_atom": -0.465, "structure_is_from": "the Materials Project"}], "energy_above_that_mixture_meV_per_atom": 42}, "structure": {"cell": {"a": 3.834, "c": 5.407}, "sites": [["Be", "2g", 0, 0.5, 0.2705], ["Te", "1a", 0, 0, 0], ["Se", "1c", 0.5, 0.5, 0.5]], "relaxed_in": "r²SCAN", "before_relaxation": {"source": "a calculated one from the Open Quantum Materials Database", "space_group": "P-4m2", "cell": {"a": 3.844, "c": 5.421}, "sites": [["Be", "2g", 0, 0.5, 0.2703], ["Te", "1a", 0, 0, 0], ["Se", "1c", 0.5, 0.5, 0.5]]}}, "notes_on_the_results": {"notes": ["Through its 2 Te and 2 Se, Be shares corners with 12 Be (Be–Se/Te–Be 105 to 114°).", "No moments survive from a start with parallel spins.", "The band gap is direct, at Γ."]}, "run_times": {"relaxation_and_ground_state": ["The learned potential PET-MAD, first guess at the structure, which DFT may not use (4 atoms): 12 s on 4 vCPUs (Intel Xeon).", "r²SCAN single point, 3 runs (4 atoms): from 5 s (72 k-points) to 7 s (490 k-points) on 4 vCPUs (AMD EPYC), summing to 18 s.", "r²SCAN relaxation (4 atoms, 108 k-points, 4 steps): 13 s on 4 vCPUs (Intel Xeon).", "r²SCAN single point with band energies, 2 runs (4 atoms, 108 k-points): 7 s (bands at 88 k-points) and 7 s (bands at 3 k-points) on 4 vCPUs.", "r²SCAN+SOC single point with band energies, 2 runs (4 atoms, 72 k-points): 8 s (bands at 10 k-points) and 11 s (with a search for the band edges over many further k-points) on 4 vCPUs (AMD EPYC).", "Together these used 5.1 vCPU-minutes."]}}